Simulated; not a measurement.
{"material": "Cr₃Ge on 6H-SiC(0001)", "family": "contacts to silicon carbide", "design": {"semiconductor": "6H-SiC", "face": "(0001)", "contact": "Cr3Ge"}, "name": "Cr₃Ge on 6H-SiC(0001)", "semiconductor": "6H-SiC", "semiconductor_face": "(0001)", "contact": "Cr3Ge", "contact_structure": "A15", "contact_space_group": "Pm-3n", "spin": "none, so any magnetic order is left out", "terminating_element": null, "segregated_element": null, "method": "Periodic cells of alternating semiconductor and contact, each with two interfaces and its own orientation of the contact, which takes the strain. The learned potential PET-MAD chose each cell's endings and arrangement. Our DFT code then relaxed all but the semiconductor's middle in r²SCAN (PAW, 480 eV). A barrier joins r²SCAN's Fermi level to the bulk's HSE06 band edges through the electrostatic potential in that middle, with spin–orbit coupling in the valence edge. It is the named face's, and the interface energy is the mean of that face's and the opposite one's. The interface energy is against the bulk semiconductor and the strained contact, whose strain energy is the learned potential's, at the chemical potentials given, which are in the middle of any range that is left free, and against the pure element for any added atoms. That with no reservoir has each cell at the potentials that favour it least, of those that the two crystals allow. A relaxation has settled once its forces are under 0.12 eV/Å and the next step promises under 0.03 eV, or once they are under 0.35 eV/Å and two steps have gained under 0.03 eV.", "check_against_measurements": {"summary": "This method failed its comparison with measurements on such contacts. Against 8 published barriers of cleanly laid or reacted contacts on bare 6H-SiC, it was 0.39 eV off (root mean square), and 0.18 eV too high on average. Seven more, on oxygen-covered 3C-SiC, were 0.71 eV too low. Over all 15, the difference between two contacts was 0.51 eV off, which is worse than the 0.41 eV of predicting none, and had the right sign in only 12 of 23 pairs that differ by 0.2 eV or more. Most compounds, and interface energies, are unchecked. The calculated gaps are 0.11 to 0.14 eV under the measured ones in Hara's thesis (Kyoto University). So these values are this method's, and aren't known to be a real contact's.", "properties": {}}, "notes": ["with one cell, the barrier is that of the arrangement found, and another search could give a different one", "on this polar face the barrier is rough, as the potential's slope in the semiconductor's middle is followed in a straight line to the face", "every interface is clean and at 0 K; the search lets the outer 3 to 4 Å of each crystal mix, which for a reactive metal can take up most or all of the contact, as that may be only 11 Å thick", "the search is short and can miss the lowest arrangement, and the barriers have no image lowering or band bending", "the k-mesh is shifted to leave out the zone's centre, so states at a band's very edge aren't sampled; a negative barrier means that the Fermi level lies in the band, and its size is rough", "VASP supplied the band edges' small steps from the k-mesh to the true extrema, and the spin–orbit shift", "the search could add or remove outer atoms, so the element that meets the contact needn't be the one that usually ends this face"], "electron_barrier_eV": 0.79, "hole_barrier_eV": 2.12, "hse06_band_gap_eV": 2.91, "interface_energy_J_per_m2": 2.44, "interface_energy_with_no_reservoir_J_per_m2": 2.84, "values_are": "means over the cells", "cells_without_a_result": 0, "barrier_standard_error_eV": 0.27, "barrier_standard_error_is": "from the 0.27 eV by which such a contact's cells usually scatter", "chemical_potentials_against_the_elements_eV": {"Si": -0.36, "C": -0.36, "Cr": -0.07, "Ge": -0.22}, "cells": [{"contact_face": "(111)", "contact_strains_percent": [-4.3, -4.3], "area_angstrom2": 32.8, "formula": "C32Cr33Ge10Si36", "electron_barrier_eV": 0.79, "hole_barrier_eV": 2.12, "interface_energy_J_per_m2": 2.44, "rough_electron_barrier_at_the_opposite_face_eV": 1.72, "k_mesh": [6, 6, 1], "largest_force_eV_per_angstrom": 0.1, "relaxation_settled": true, "thickest_mixed_layer_angstrom": 0.9, "contact_atoms": 43, "contact_atoms_over_3.6_angstrom_from_the_semiconductors": 29, "structure_from_the_learned_potential": {"lattice_angstrom": [[6.153, 0.0, 0.0], [-3.077, 5.329, 0.0], [1.608, 1.044, 36.83]], "species": ["Cr", "Cr", "Cr", "Ge", "Cr", "Cr", "Cr", "Ge", "Cr", "Cr", "Cr", "Si", "Cr", "Si", "Si", "Si", "C", "C", "C", "C", "Si", "Si", "Si", "Si", "C", "C", "C", "C", "Si", "Si", "Si", "Si", "C", "C", "C", "C", "Si", "Si", "Si", "Si", "C", "C", "C", "C", "Si", "Si", "Si", "Si", "C", "C", "C", "C", "Si", "Si", "Si", "Si", "C", "C", "C", "C", "Si", "Si", "Si", "Si", "C", "C", "C", "C", "Si", "Si", "Si", "Si", "C", "C", "C", "C", "Si", "Si", "Si", "Si", "Cr", "Cr", "Ge", "Cr", "Cr", "Cr", "Ge", "Cr", "Cr", "Cr", "Ge", "Cr", "Cr", "Cr", "Ge", "Cr", "Cr", "Cr", "Ge", "Cr", "Cr", "Cr", "Ge", "Cr", "Cr", "Cr", "Ge", "Cr", "Cr", "Cr", "Ge"], "cartesian_positions_angstrom": [[0.073, 2.791, -14.093], [2.363, 4.107, -14.094], [2.361, 1.45, -14.081], [-1.483, 4.546, -13.329], [0.812, 5.036, -12.749], [0.052, 0.991, -12.727], [3.941, 2.317, -12.712], [1.616, 2.805, -12.108], [3.111, 4.524, -11.294], [2.293, 0.628, -11.274], [-0.621, 3.239, -11.268], [4.684, 1.0, -10.855], [2.993, 2.298, -9.943], [1.232, 4.174, -9.779], [0.532, 1.684, -9.75], [-1.541, 4.425, -9.57], [3.088, 1.818, -7.916], [0.05, 1.731, -7.883], [1.471, 4.437, -7.882], [-1.533, 4.45, -7.756], [-1.517, 2.63, -7.275], [1.56, 2.659, -7.235], [3.037, 5.312, -7.24], [3.076, 0.068, -7.236], [-0.017, -0.009, -5.348], [4.628, 2.654, -5.359], [3.076, 0.017, -5.339], [1.538, 2.667, -5.336], [1.528, 4.442, -4.715], [3.083, 1.785, -4.719], [-1.538, 4.438, -4.734], [0.001, 1.771, -4.721], [1.538, 4.441, -2.831], [3.077, 1.776, -2.831], [-1.538, 4.441, -2.831], [0.0, 1.776, -2.831], [0.0, 3.553, -2.204], [1.538, 0.888, -2.204], [3.077, 3.553, -2.204], [4.615, 0.888, -2.204], [0.0, 3.553, -0.317], [1.538, 0.888, -0.317], [3.077, 3.553, -0.317], [4.615, 0.888, -0.317], [0.0, 0.0, 0.314], [4.615, 2.664, 0.314], [3.077, 0.0, 0.314], [1.538, 2.664, 0.314], [0.0, 0.0, 2.206], [4.615, 2.664, 2.206], [3.077, 0.0, 2.206], [1.538, 2.664, 2.206], [0.0, 3.553, 2.831], [1.538, 0.888, 2.831], [3.077, 3.553, 2.831], [4.615, 0.888, 2.831], [0.004, 3.551, 4.721], [1.537, 0.886, 4.727], [3.076, 3.554, 4.719], [4.614, 0.893, 4.729], [1.54, 4.442, 5.342], [3.072, 1.782, 5.347], [-1.536, 4.433, 5.339], [0.002, 1.779, 5.353], [-1.532, 4.421, 7.228], [1.541, 4.452, 7.236], [3.061, 1.788, 7.245], [0.004, 1.78, 7.258], [-3.055, 5.317, 7.844], [-0.009, 5.336, 7.843], [4.603, 2.65, 7.882], [1.536, 2.692, 7.89], [3.056, 0.01, 9.72], [-3.004, 5.293, 9.732], [4.583, 2.619, 9.778], [1.538, 2.718, 9.794], [0.022, 1.722, 10.296], [1.553, 4.591, 10.397], [-1.474, 4.394, 10.427], [3.006, 1.717, 10.463], [-1.388, 2.402, 11.995], [1.2, 2.951, 12.004], [3.238, 4.059, 12.706], [4.578, 0.319, 13.07], [2.427, 1.569, 13.181], [-0.51, 4.268, 13.27], [0.091, 1.954, 13.959], [3.935, 2.531, 14.625], [1.679, 3.809, 14.648], [-2.122, 5.127, 14.695], [3.241, 0.29, 15.289], [1.658, 2.054, 15.971], [-0.619, 3.366, 15.966], [5.529, 0.721, 16.004], [3.212, 3.821, 16.679], [0.887, 4.291, 17.338], [1.701, 0.27, 17.343], [3.967, 1.586, 17.344], [0.134, 2.053, 18.01], [-1.424, 3.83, 18.695], [2.451, 5.142, 18.696], [2.447, 2.511, 18.699], [3.211, 0.276, 19.374], [0.888, 0.738, 20.047], [4.774, 2.05, 20.049], [0.891, 3.363, 20.047], [3.212, 3.825, 20.722], [4.72, 0.275, 21.409], [2.455, 1.58, 21.412], [-0.622, 4.297, 21.412], [0.135, 2.056, 22.078]]}, "structure_relaxed_in_r2scan": {"lattice_angstrom": [[6.153, 0.0, 0.0], [-3.077, 5.329, 0.0], [1.623, 1.042, 36.878]], "species": ["Cr", "Cr", "Cr", "Ge", "Cr", "Cr", "Cr", "Ge", "Cr", "Cr", "Cr", "Si", "Cr", "Si", "Si", "Si", "C", "C", "C", "C", "Si", "Si", "Si", "Si", "C", "C", "C", "C", "Si", "Si", "Si", "Si", "C", "C", "C", "C", "Si", "Si", "Si", "Si", "C", "C", "C", "C", "Si", "Si", "Si", "Si", "C", "C", "C", "C", "Si", "Si", "Si", "Si", "C", "C", "C", "C", "Si", "Si", "Si", "Si", "C", "C", "C", "C", "Si", "Si", "Si", "Si", "C", "C", "C", "C", "Si", "Si", "Si", "Si", "Cr", "Cr", "Ge", "Cr", "Cr", "Cr", "Ge", "Cr", "Cr", "Cr", "Ge", "Cr", "Cr", "Cr", "Ge", "Cr", "Cr", "Cr", "Ge", "Cr", "Cr", "Cr", "Ge", "Cr", "Cr", "Cr", "Ge", "Cr", "Cr", "Cr", "Ge"], "cartesian_positions_angstrom": [[0.068, 2.788, -14.119], [2.362, 4.095, -14.122], [2.34, 1.443, -14.113], [-1.489, 4.543, -13.358], [0.792, 5.016, -12.762], [0.041, 0.984, -12.784], [3.935, 2.322, -12.732], [1.615, 2.784, -12.125], [3.108, 4.518, -11.316], [2.293, 0.622, -11.31], [-0.612, 3.234, -11.296], [4.694, 0.988, -10.882], [2.978, 2.254, -9.966], [1.296, 4.153, -9.754], [0.537, 1.706, -9.743], [-1.524, 4.429, -9.59], [3.087, 1.822, -7.904], [0.05, 1.734, -7.883], [1.479, 4.442, -7.872], [-1.529, 4.448, -7.779], [-1.516, 2.634, -7.273], [1.561, 2.658, -7.227], [3.048, 5.313, -7.24], [3.075, 0.063, -7.237], [-0.014, -0.007, -5.346], [4.629, 2.658, -5.356], [3.075, 0.017, -5.339], [1.538, 2.669, -5.332], [1.529, 4.444, -4.716], [3.082, 1.784, -4.719], [-1.537, 4.439, -4.732], [0.001, 1.773, -4.722], [1.538, 4.441, -2.831], [3.077, 1.776, -2.831], [-1.538, 4.441, -2.831], [0.0, 1.776, -2.831], [0.0, 3.553, -2.204], [1.538, 0.888, -2.204], [3.077, 3.553, -2.204], [4.615, 0.888, -2.204], [0.0, 3.553, -0.317], [1.538, 0.888, -0.317], [3.077, 3.553, -0.317], [4.615, 0.888, -0.317], [0.0, 0.0, 0.314], [4.615, 2.664, 0.314], [3.077, 0.0, 0.314], [1.538, 2.664, 0.314], [0.0, 0.0, 2.206], [4.615, 2.664, 2.206], [3.077, 0.0, 2.206], [1.538, 2.664, 2.206], [0.0, 3.553, 2.831], [1.538, 0.888, 2.831], [3.077, 3.553, 2.831], [4.615, 0.888, 2.831], [0.003, 3.552, 4.72], [1.536, 0.886, 4.728], [3.074, 3.555, 4.718], [4.612, 0.894, 4.729], [1.539, 4.445, 5.342], [3.07, 1.784, 5.348], [-1.537, 4.432, 5.34], [0.001, 1.78, 5.353], [-1.533, 4.418, 7.228], [1.54, 4.456, 7.235], [3.058, 1.791, 7.245], [0.003, 1.781, 7.256], [-3.053, 5.317, 7.849], [-0.012, 5.337, 7.841], [4.602, 2.646, 7.886], [1.531, 2.698, 7.894], [3.055, 0.017, 9.71], [-2.994, 5.296, 9.735], [4.585, 2.609, 9.793], [1.527, 2.747, 9.806], [0.034, 1.71, 10.325], [1.552, 4.645, 10.432], [-1.463, 4.4, 10.437], [2.984, 1.716, 10.464], [-1.452, 2.367, 11.966], [1.249, 2.954, 11.974], [3.257, 4.054, 12.736], [4.587, 0.326, 13.07], [2.411, 1.53, 13.217], [-0.501, 4.267, 13.229], [0.101, 1.971, 13.919], [3.941, 2.488, 14.615], [1.684, 3.802, 14.639], [-2.117, 5.144, 14.693], [3.242, 0.269, 15.296], [1.664, 2.052, 15.963], [-0.621, 3.352, 15.965], [5.53, 0.726, 15.982], [3.213, 3.819, 16.668], [0.896, 4.279, 17.344], [1.697, 0.258, 17.354], [3.972, 1.589, 17.344], [0.143, 2.043, 18.01], [-1.413, 3.821, 18.694], [2.454, 5.142, 18.709], [2.455, 2.495, 18.703], [3.216, 0.263, 19.385], [0.902, 0.728, 20.061], [4.775, 2.035, 20.061], [0.902, 3.357, 20.062], [3.219, 3.815, 20.735], [4.734, 0.27, 21.425], [2.452, 1.576, 21.431], [-0.616, 4.278, 21.425], [0.132, 2.047, 22.108]]}}], "notes_on_the_results": {"notes": ["the search could add or remove atoms at the chemical potentials given, as if from a reservoir, and the interface energy includes what that gained; had the two crystals been their only source, with pure elements left over, the same cells would give 2.84 J/m², or less if those elements reacted in turn"]}, "run_times": ["structure search with the learned potential PET-MAD (111 atoms): 613 s on 16 vCPUs (AMD EPYC).", "r²SCAN relaxation in our DFT code (111 atoms): 257 s on 16 vCPUs (Intel Xeon).", "r²SCAN single point in our DFT code (111 atoms): 1,123 s on 16 vCPUs (Intel Xeon)."]}